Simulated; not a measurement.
{"material": "bilayer MoCl₃", "family": "bilayers of layered halides, oxides and other crystals", "design": {"layer": "MoCl3"}, "joint": "bilayer MoCl₃", "method": "Two layers in vacuum, at 0 K, with their atoms and lattice relaxed in r²SCAN+rVV10 (PAW, 500 eV, and 700 eV for the lattice). They are also pressed up to 1.2 Å closer and relaxed again, and the lower minimum is kept. Stiffnesses are those between the layers' centres of mass, with each plane of atoms free to move as a whole, and that for shear is the mean of two directions. The parted layers keep the joint's lattice. Where a crystal has two unlike gaps that alternate, only one is calculated. What is given for one layer is the bottom one's, and the top one may differ. A gap under 0.05 eV is given as 0. None is given unless r²SCAN+rVV10's runs agree in each atom's moment and in the direct gap at the zone's centre, and HSE06 keeps the atoms' spins. The starting order of the spins was picked from collinear starts in one layer, in its own cell and three cells of twice the area, by single points in r²SCAN+rVV10. It needn't be the lowest, or the real crystal's. Another order replaces parallel spins, and a larger cell the layer's own, only if it is over 10 meV lower for each magnetic atom. No other spin state of the atoms, noncollinear order, order between the layers, stacking or charge-density wave is sought. The band gaps weren't checked against measurements.", "check_against_measurements": {"summary": "The gap was compared with those of 43 bulk crystals (Crystallography Open Database), 36 of them with halogens outermost. On the 40 that gave a value it was 0.02 Å too wide on average, and 0.11 Å off in a change between two of them, against 1.0 Å for predicting none. Only three had gaps under 2 Å, which came out about 0.16 Å too narrow, and without them the error is 0.09 Å against 0.46. All but one had at most 8 atoms in a layer's cell, as only half of the list does. The comparison leaves out hydroxides, which are unchecked, and five layers with pnictogens outermost that had been compared earlier, one of which was 1.1 Å wider than its bulk crystal. The stiffnesses were compared with 13 crystals' each, nearly all from a bulk crystal's elastic constants or vibrations, which needn't be a bilayer's. A change in the shear stiffness was off by a factor of 2.3, against 2.7 for predicting none, and one in the normal stiffness by a factor of 2.6, which is no better than predicting none. Without that same pnictogen the factors are 1.5 and 1.9. The work of separation is unchecked.", "properties": {"gap between the layers": {"bar": "met", "least_change_taken_as_resolved": "0.35 Å"}}, "failed": {"normal stiffness": "an error in a change of 0.96 in the logarithm, against a bar of 0.25 and 0.88 for predicting no change"}}, "caution": "Some of these results are doubtful; see the notes after them.", "start": "The layers began as they lie in a measured crystal, of space group 15 (the Crystallography Open Database's entry 1538556; Schäfer et al., Zeitschrift für anorganische und allgemeine Chemie 353, 281, 1967). Their gap began at 2.69 Å. Once relaxed, they were pressed 1.2 Å closer and relaxed again, which led to the same energy, within 0.002 J/m².", "spins": "In one layer as it began, parallel spins gave a lower energy than none, in r²SCAN+rVV10. Each layer of the joint began with 2 of its 4 magnetic atoms reversed, in a cell of twice the area. In the relaxed bilayer the magnetic atoms' moments, by Hirshfeld's division, have sizes of 1.99 μB on Mo. The cell's net moment is 0.00 μB.", "k_mesh": [9, 6], "values": {"normal_stiffness_GPa_per_nm": 50.3, "breathing_mode_per_cm": 35.8, "breathing_mode_share_of_rigid_motion": 1.0, "shear_stiffness_GPa_per_nm": 12.0, "shear_modes_per_cm": [16.1, 18.8], "gap_between_outermost_nuclei_angstrom": 2.747, "nearest_atoms": "Cl–Cl", "nearest_distance_angstrom": 3.45, "work_of_separation_J_per_m2": 0.213, "rigid_pull_angstrom_and_J_per_m2": [[-0.361, 0.0521], [-0.181, 0.0106], [-0.001, 0.0], [0.179, 0.0069], [0.359, 0.0226], [0.539, 0.042], [0.719, 0.0619], [0.899, 0.0807], [1.079, 0.0976]], "one_layer_as_it_lies_in_the_joint": {"method": "HSE06 without spin–orbit coupling", "band_gap_eV": 3.31}, "bilayer": {"method": "HSE06 without spin–orbit coupling", "band_gap_eV": 3.25}}, "structure_before_relaxing": {"lattice_angstrom": [[6.115, 0.0, 0.0], [0.0, 9.814, 0.0], [0.0, 0.0, 25.92]], "symbols": ["Mo", "Cl", "Cl", "Cl", "Cl", "Mo", "Cl", "Cl", "Mo", "Cl", "Cl", "Cl", "Cl", "Mo", "Cl", "Cl", "Mo", "Cl", "Cl", "Mo", "Cl", "Cl", "Cl", "Cl", "Mo", "Cl", "Cl", "Mo", "Cl", "Cl", "Cl", "Cl"], "positions_angstrom": [[3.109, 4.662, 9.984], [5.007, 8.175, 8.353], [4.05, 0.029, 11.329], [1.212, 8.175, 11.615], [2.169, 0.029, 8.639], [3.109, 1.874, 9.984], [2.169, 6.507, 8.639], [4.05, 6.507, 11.329], [0.052, 9.569, 9.984], [1.95, 3.268, 8.353], [0.993, 4.936, 11.329], [4.269, 3.268, 11.615], [5.226, 4.936, 8.639], [0.052, 6.781, 9.984], [5.226, 1.6, 8.639], [0.993, 1.6, 11.329], [0.156, 0.245, 15.936], [1.097, 8.214, 17.281], [2.273, 3.307, 14.591], [3.213, 7.94, 15.936], [2.273, 9.785, 14.591], [1.316, 1.639, 17.567], [4.154, 9.785, 17.281], [2.054, 6.546, 14.305], [3.213, 5.152, 15.936], [4.154, 3.307, 17.281], [5.33, 8.214, 14.591], [0.156, 3.033, 15.936], [5.33, 4.878, 14.591], [4.373, 6.546, 17.567], [1.097, 4.878, 17.281], [5.111, 1.639, 14.305]], "layer": [0, 0, 0, 0, 0, 0, 0, 0, 0, 0, 0, 0, 0, 0, 0, 0, 1, 1, 1, 1, 1, 1, 1, 1, 1, 1, 1, 1, 1, 1, 1, 1], "starting_moments_muB": [2.0, 0.0, 0.0, 0.0, 0.0, -2.0, 0.0, 0.0, -2.0, 0.0, 0.0, 0.0, 0.0, 2.0, 0.0, 0.0, 2.0, 0.0, 0.0, 2.0, 0.0, 0.0, 0.0, 0.0, -2.0, 0.0, 0.0, -2.0, 0.0, 0.0, 0.0, 0.0]}, "structure": {"lattice_angstrom": [[6.1447, -0.0016, 0.0], [-0.0026, 9.8932, 0.0], [0.0, 0.0, 25.92]], "symbols": ["Mo", "Cl", "Cl", "Cl", "Cl", "Mo", "Cl", "Cl", "Mo", "Cl", "Cl", "Cl", "Cl", "Mo", "Cl", "Cl", "Mo", "Cl", "Cl", "Mo", "Cl", "Cl", "Cl", "Cl", "Mo", "Cl", "Cl", "Mo", "Cl", "Cl", "Cl", "Cl"], "positions_angstrom": [[3.125, 4.771, 9.97], [5.2, 8.282, 8.341], [4.16, 0.061, 11.31], [1.061, 8.284, 11.587], [2.088, 0.067, 8.63], [3.126, 1.9, 9.97], [2.089, 6.606, 8.632], [4.167, 6.604, 11.314], [0.051, 9.719, 9.97], [2.129, 3.336, 8.341], [1.087, 5.008, 11.31], [4.135, 3.337, 11.587], [5.159, 5.013, 8.63], [0.053, 6.848, 9.97], [5.163, 1.658, 8.632], [1.096, 1.659, 11.314], [0.155, 0.174, 15.951], [1.188, 8.233, 17.289], [2.184, 3.287, 14.607], [3.225, 7.991, 15.951], [2.191, 9.831, 14.611], [1.151, 1.61, 17.58], [4.263, 9.824, 17.291], [2.216, 6.555, 14.334], [3.226, 5.12, 15.951], [4.262, 3.286, 17.289], [5.255, 8.233, 14.607], [0.154, 3.045, 15.951], [5.264, 4.883, 14.611], [4.222, 6.556, 17.58], [1.192, 4.878, 17.291], [5.29, 1.607, 14.334]], "layer": [0, 0, 0, 0, 0, 0, 0, 0, 0, 0, 0, 0, 0, 0, 0, 0, 1, 1, 1, 1, 1, 1, 1, 1, 1, 1, 1, 1, 1, 1, 1, 1], "moments_muB": [1.99, 0.0, -0.11, 0.0, -0.11, -1.99, 0.11, 0.11, -1.99, 0.0, 0.11, 0.0, 0.11, 1.99, -0.11, -0.11, 1.99, 0.11, -0.11, 1.99, 0.11, 0.0, 0.11, 0.0, -1.99, -0.11, 0.11, -1.99, -0.11, 0.0, -0.11, 0.0]}, "notes_on_the_results": {"warnings": ["The band gaps are those of this static order of the spins, and the bilayer's can depend strongly on the order between its layers. r²SCAN and HSE06 can give ordered moments, and with them a gap, to a crystal that is really a metal.", "These spins may be false, since r²SCAN can give spins, and with them a band gap, to a metal that has neither."]}, "run_times": ["r²SCAN+rVV10 single points, 2 runs (8 atoms): 9 to 18 s each on 16 vCPUs (AMD EPYC).", "r²SCAN+rVV10 relaxation of the lattice in the DFT code, 2 runs (32 atoms): 262 to 536 s each on 32 vCPUs (Intel Xeon).", "r²SCAN+rVV10 relaxation, 3 runs (16 to 32 atoms): 24 to 98 s each on 32 vCPUs (AMD EPYC, Intel Xeon).", "r²SCAN+rVV10 single points, 42 runs (32 atoms): 19 to 203 s each on 32 vCPUs (AMD EPYC, Intel Xeon).", "r²SCAN+rVV10 and HSE06 band edges (16 atoms): 58 s on 32 vCPUs (AMD EPYC).", "r²SCAN+rVV10 and HSE06 band edges (32 atoms): 356 s on 60 vCPUs (Intel Xeon)."]}